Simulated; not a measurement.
{"formula": "Cs4HTeI", "space_group": "I4mm", "property": "electric field gradients and quadrupole couplings", "method": {"name": "r²SCAN+rVV10", "program": "dft", "known_error": "In our tests on 74 crystals, 83 quadrupole couplings of various elements lay typically 10% from the measured ones, and within 25% four times in five, though small ones can be far off."}, "notes": ["The gradients are for atoms at rest. Vzz is the tensor's principal value of largest size. A coupling is the size of eQVzz/h, for the isotope's tabulated quadrupole moment Q (Stone, IAEA, INDC(NDS)-0833, 2021). A site's number counts its element's sites in the structure's order.", "Spin–orbit coupling is left out, which can move the gradients at and beside Te and I. In our tests it moved some heavy elements' by next to nothing, and Bi's in Bi₂Se₃ by over half.", "Our tests had no ²H.", "The remaining notes are on the crystal's structure and ground state.", "The gap in r²SCAN+rVV10 is typically 20 to 30% too narrow, by our tests.", "With spin–orbit coupling a gap in r²SCAN+rVV10 is usually too narrow, so it needn't be nearer the real one than the gap without."], "structure": {"cell": {"a": 5.673, "c": 19.965}, "sites": [["Cs", "2a", 0, 0, 0], ["Cs", "2a", 0, 0, 0.3467], ["Cs", "4b", 0, 0.5, 0.1614], ["H", "2a", 0, 0, 0.1948], ["Te", "2a", 0, 0, 0.5337], ["I", "2a", 0, 0, 0.806]], "relaxed_in": "r²SCAN+rVV10", "starting_structure": "a calculated one from the Alexandria database"}, "values": {"sites": {"Cs1": {"Vzz_1e21_V_per_m2": 8.82, "asymmetry": 0.0, "isotope": "133Cs", "quadrupole_coupling_size_MHz": 0.732, "highest_NQR_line_MHz": 0.157}, "Cs2": {"Vzz_1e21_V_per_m2": -12.5, "asymmetry": 0.0, "isotope": "133Cs", "quadrupole_coupling_size_MHz": 1.03, "highest_NQR_line_MHz": 0.222}, "Cs3": {"Vzz_1e21_V_per_m2": -4.74, "asymmetry": 0.24, "isotope": "133Cs", "quadrupole_coupling_size_MHz": 0.393, "highest_NQR_line_MHz": 0.084}, "H": {"Vzz_1e21_V_per_m2": -0.05, "asymmetry": 0.0, "isotope": "2H", "quadrupole_coupling_size_MHz": 0.0035, "highest_NQR_line_MHz": 0.0026}, "Te": {"Vzz_1e21_V_per_m2": -1.98, "asymmetry": 0.0}, "I": {"Vzz_1e21_V_per_m2": -1.69, "asymmetry": 0.0, "Vzz_axis": "along c (towards a neighbouring Cs)", "isotope": "127I", "quadrupole_coupling_size_MHz": 28.1, "highest_NQR_line_MHz": 8.43}}}, "ground_state": {"method": "r²SCAN+rVV10", "program": "dft", "energy_above_hull_meV_per_atom": 36, "magnetic_order": "none"}, "notes_on_the_results": {"notes": ["By Löwdin's projections, I's p orbital along the axis of Vzz holds 1.78 electrons, and the two across it 1.80 each on average. These counts move charge from anions to cations, so they compare only between sites with like neighbours, and to about 0.03 electron. In our tests an imbalance of under 0.2 electron followed the gradient poorly."]}, "run_times": {"this_property": ["r²SCAN+rVV10 single point with electric field gradients (7 atoms, 147 k-points): 29 s on 4 vCPUs (Intel Xeon).", "r²SCAN+rVV10 single point (7 atoms, 147 k-points): 25 s on 4 vCPUs (Intel Xeon).", "Together these used 3.6 vCPU-minutes."]}}